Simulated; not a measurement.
{"series": "BHN(C(CH3)(NCH3))(CH3)* → Me-amd* + BH* (Me-amd is N,N'-dimethylacetamidinate, C4H9N2), on the clean faces of conductors", "what_changes": "the face", "about": "These values are gathered from the members' own records, and the series may have further members that aren't given here. A pair of members is compared in the methods that have both. The methods disagree on it if two put it in opposite orders, each by more than any stated margin, and it's otherwise too close to tell if one is within that margin. Signs are counted likewise. A percentage is null where the mean size is within the margin. Agreement between methods doesn't show that they're right.", "quantities": [{"quantity": "the reaction's energy, in eV", "methods_and_checks": ["Plane-wave PAW DFT. rev-vdW-DF2 made the structures and vibrations, from starts that learned potentials proposed, and r²SCAN+rVV10, optB88-vdW and RPBE are single points on those structures. optB88-vdW is close kin to rev-vdW-DF2, so their agreement shows little, and RPBE has no dispersion, so it binds large fragments too weakly. A star marks what is adsorbed. Each fragment is alone in its cell on a clean face, where a film that grows is crowded and rough. Energies are electronic, with no zero-point energy unless they say so. Against 9 binding energies of H, O and small molecules on Ru, Rh and Ir, derived from measurements, the mean absolute error was 0.33 eV (29% of the mean size) in rev-vdW-DF2, 0.49 (43%) in r²SCAN+rVV10, 0.33 (29%) in optB88-vdW and 0.29 (25%) in RPBE. In rev-vdW-DF2, all of them were too strong. RPBE's error is mostly that of NH₃ and two alkanes, which it binds too weakly or not at all. In rev-vdW-DF2, 7 differences between them of over 0.2 eV (0.61 on average) were 25% off, and 100% had the right sign. So rev-vdW-DF2 missed our pass mark (0.2 eV and 25%, with differences under 50% off and 85% right in sign). Trends between faces are barely tested. No measured case had a halogen, a precursor or a large ligand, or was on Mo or a compound."], "members": [{"member": "Co(0001)", "rev-vdW-DF2": 0.62, "r²SCAN+rVV10": 0.46, "optB88-vdW": 0.5, "RPBE": 0.21}, {"member": "Cu(111)", "rev-vdW-DF2": 0.93, "r²SCAN+rVV10": 0.87, "optB88-vdW": 0.88, "RPBE": 0.97}, {"member": "Ir(111)", "rev-vdW-DF2": 0.0, "r²SCAN+rVV10": 0.02, "optB88-vdW": -0.13, "RPBE": -0.38}, {"member": "Ni(111)", "rev-vdW-DF2": 0.54, "r²SCAN+rVV10": 0.42, "optB88-vdW": 0.51, "RPBE": 0.78}, {"member": "Rh(111)", "rev-vdW-DF2": 0.43, "r²SCAN+rVV10": 0.44, "optB88-vdW": 0.28, "RPBE": -0.02}, {"member": "Ru(0001)", "rev-vdW-DF2": 0.7, "r²SCAN+rVV10": 0.65, "optB88-vdW": 0.59, "RPBE": 0.45}, {"member": "Ru(10-11)", "rev-vdW-DF2": -0.08, "r²SCAN+rVV10": -0.17, "optB88-vdW": -0.11, "RPBE": -0.12}, {"member": "Ru(10-15)", "rev-vdW-DF2": -0.18, "r²SCAN+rVV10": -0.29, "optB88-vdW": -0.18, "RPBE": -0.12}], "agreement": {"margin": 0.05, "all methods but RPBE": {"on_each_member's_sign": {"agree": 7, "disagree": 0, "too_close_to_tell": 1}, "on_each_pair's_order": {"agree": 23, "disagree": 0, "too_close_to_tell": 5}}, "all methods": {"on_each_member's_sign": {"agree": 6, "disagree": 0, "too_close_to_tell": 2}, "on_each_pair's_order": {"agree": 21, "disagree": 4, "too_close_to_tell": 3}}, "r²SCAN+rVV10 against rev-vdW-DF2": {"on_each_member's_sign": {"agree": 7, "disagree": 0, "too_close_to_tell": 1}, "on_each_pair's_order": {"agree": 25, "disagree": 0, "too_close_to_tell": 3}, "mean_difference": -0.07, "mean_absolute_difference_as_percent_of_the_mean_size": 17.8, "mean_absolute_difference_in_changes_between_members_as_percent_of_their_mean_size": 15.5}, "optB88-vdW against rev-vdW-DF2": {"on_each_member's_sign": {"agree": 7, "disagree": 0, "too_close_to_tell": 1}, "on_each_pair's_order": {"agree": 25, "disagree": 0, "too_close_to_tell": 3}, "mean_difference": -0.0775, "mean_absolute_difference_as_percent_of_the_mean_size": 17.8, "mean_absolute_difference_in_changes_between_members_as_percent_of_their_mean_size": 13.8}, "RPBE against rev-vdW-DF2": {"on_each_member's_sign": {"agree": 6, "disagree": 0, "too_close_to_tell": 2}, "on_each_pair's_order": {"agree": 23, "disagree": 4, "too_close_to_tell": 1}, "mean_difference": -0.149, "mean_absolute_difference_as_percent_of_the_mean_size": 53.7, "mean_absolute_difference_in_changes_between_members_as_percent_of_their_mean_size": 63.4}}}, {"quantity": "the barrier, as the rise from the reactants to the highest of them, the top and the products, in eV", "methods_and_checks": ["Plane-wave PAW DFT. rev-vdW-DF2 made the structures and vibrations, from starts that learned potentials proposed, and r²SCAN+rVV10, optB88-vdW and RPBE are single points on those structures. optB88-vdW is close kin to rev-vdW-DF2, so their agreement shows little, and RPBE has no dispersion, so it binds large fragments too weakly. A star marks what is adsorbed. Each fragment is alone in its cell on a clean face, where a film that grows is crowded and rough. Energies are electronic, with no zero-point energy unless they say so. Against 15 barriers of small molecules on Ru, Rh, Ir and NiAl, derived from measurements (three are those of functionals that match molecular beams, one of them RPBE), the mean absolute error was 0.41 eV (46% of the mean size) in rev-vdW-DF2, 0.50 (55%) in r²SCAN+rVV10, 0.35 (39%) in optB88-vdW and 0.16 (18%) in RPBE. On average rev-vdW-DF2 put the 7 from the gas 0.56 eV (77%) too low, the 5 splittings on the surface 0.29 eV (31%) too low and the 3 recombinations 0.28 eV (22%) too high. In rev-vdW-DF2, 29 differences between them of over 0.2 eV (0.87 on average) were 58% off, and 86% had the right sign. So rev-vdW-DF2 missed our pass mark (0.2 eV and 25%, with differences under 50% off and 85% right in sign). RPBE met it. Trends between faces are barely tested. No measured case had a halogen, a precursor or a large ligand, or was on Mo or a silicide."], "members": [{"member": "Co(0001)", "rev-vdW-DF2": 0.9, "r²SCAN+rVV10": 0.73, "optB88-vdW": 0.82, "RPBE": 0.64}, {"member": "Cu(111)", "rev-vdW-DF2": 1.13, "r²SCAN+rVV10": 1.11, "optB88-vdW": 1.09, "RPBE": 1.3}, {"member": "Ir(111)", "rev-vdW-DF2": 0.55, "r²SCAN+rVV10": 0.63, "optB88-vdW": 0.43, "RPBE": 0.29}, {"member": "Ni(111)", "rev-vdW-DF2": 0.87, "r²SCAN+rVV10": 0.83, "optB88-vdW": 0.83, "RPBE": 1.09}, {"member": "Rh(111)", "note": "On the lowest proposed path DFT couldn't converge this step's saddle, so the barrier is only an estimate, which may be too high or too low.", "rev-vdW-DF2": 0.79, "r²SCAN+rVV10": 0.85, "optB88-vdW": 0.68, "RPBE": 0.49}, {"member": "Ru(0001)", "rev-vdW-DF2": 1.11, "r²SCAN+rVV10": 1.13, "optB88-vdW": 1.0, "RPBE": 0.83}, {"member": "Ru(10-11)", "rev-vdW-DF2": 1.07, "r²SCAN+rVV10": 1.09, "optB88-vdW": 1.0, "RPBE": 0.74}, {"member": "Ru(10-15)", "rev-vdW-DF2": 0.63, "r²SCAN+rVV10": 0.68, "optB88-vdW": 0.61, "RPBE": 0.68}], "agreement": {"margin": 0.05, "all methods but RPBE": {"on_each_member's_sign": {"agree": 8, "disagree": 0}, "on_each_pair's_order": {"agree": 20, "disagree": 1, "too_close_to_tell": 7}}, "all methods": {"on_each_member's_sign": {"agree": 8, "disagree": 0}, "on_each_pair's_order": {"agree": 17, "disagree": 4, "too_close_to_tell": 7}}, "r²SCAN+rVV10 against rev-vdW-DF2": {"on_each_member's_sign": {"agree": 8, "disagree": 0}, "on_each_pair's_order": {"agree": 20, "disagree": 1, "too_close_to_tell": 7}, "mean_difference": 0.0, "mean_absolute_difference_as_percent_of_the_mean_size": 6.5, "mean_absolute_difference_in_changes_between_members_as_percent_of_their_mean_size": 33.6}, "optB88-vdW against rev-vdW-DF2": {"on_each_member's_sign": {"agree": 8, "disagree": 0}, "on_each_pair's_order": {"agree": 25, "disagree": 0, "too_close_to_tell": 3}, "mean_difference": -0.0738, "mean_absolute_difference_as_percent_of_the_mean_size": 8.4, "mean_absolute_difference_in_changes_between_members_as_percent_of_their_mean_size": 17.3}, "RPBE against rev-vdW-DF2": {"on_each_member's_sign": {"agree": 8, "disagree": 0}, "on_each_pair's_order": {"agree": 21, "disagree": 3, "too_close_to_tell": 4}, "mean_difference": -0.124, "mean_absolute_difference_as_percent_of_the_mean_size": 26.5, "mean_absolute_difference_in_changes_between_members_as_percent_of_their_mean_size": 98.1}}}]}